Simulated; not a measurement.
{"material": "amorphous Sb₃₃Ge₁₇Te₅₀", "family": "selector and phase-change alloys", "design": {"base": "Te", "second": "Ge", "second_percent": 17, "third": "Sb", "third_percent": 33, "fourth": null, "fourth_percent": 0}, "nominal_atomic_percent": {"Ge": 17.0, "Sb": 33.0, "Te": 50.0}, "method": "One cell of this glass, which learned potentials quenched from the melt and DFT then relaxed. One cell's values scatter about the glass's. The melts were cooled under a load, which was chosen to bring six trial glasses near their measured densities. So fast a quench leaves more disorder than a real glass has, and the composition may really crystallise or unmix. VASP then calculated the cells in r²SCAN+rVV10 at one k-point, without spin. A cell counts as relaxed if no force is over 0.15 eV/Å. A learned potential proposes how the ions follow a strain or a field, and directions in which it slides are pinned. That can leave one cell's modulus a fifth too high. The moduli are Voigt's averages, an upper bound. Neighbours are counted within 0.4 Å of the sum of their covalent radii but not across four-membered rings, and their means are over the atoms. The mean bond length averages each kind of bond's median. The formation energy is from the elements' crystals and molecules, whose runs had their own cutoff and k-meshes, with no correction. The electrons' responses are plain r²SCAN's. The spectrum is of independent electrons on a finer mesh, with the empty bands raised by HSE06's shift. Tauc's line is fitted where α is 100,000 to 400,000 per cm. The index is at 1550 nm, from that spectrum alone. The index leaves out the defects' absorption, below the Tauc gap or under 0.25 eV in r²SCAN. A nearly gapless cell's index can be a fifth from the others'.", "check_against_measurements": {"summary": "Against measurements on chalcogenide films and glasses, this method's mean error, and its root-mean-square error in a change, were: density 3% low and 4% (32 cases, and 1 with no value); Young's modulus 14% low and 20% (32 cases); index 7% high and 11% (18 cases); dielectric constant κ 4% high and 24% (8 cases, and 2 with no value); Tauc gap 22% low and 29% (27 cases). Over amorphous materials of all sorts, they were 1% high and 2% for 50 bond lengths, and 1% high and 13% for 53 coordination numbers. Between like materials the Tauc gap did no better than predicting no change. There were too few cases to judge dielectric constant κ. No formation energy or thermal conductivity was compared.", "properties": {"density": {"bar": "met", "least_change_taken_as_resolved": "10%"}, "Young's modulus": {"bar": "missed, with an error in a change of 20%, against a bar of 13% and 44% for predicting no change", "least_change_taken_as_resolved": "22%"}, "refractive index": {"bar": "missed, with an error in a change of 11%, against a bar of 3.5% and 22% for predicting no change", "least_change_taken_as_resolved": "13%"}, "mean bond length": {"bar": "missed, with an error in a change of 2.7% among films, against a bar of 2% and 22% for predicting no change", "least_change_taken_as_resolved": "4%"}, "mean coordination number": {"bar": "missed, with an error in a change of 13% (15% among films), against a bar of 10% and 69% for predicting no change", "least_change_taken_as_resolved": "17%"}}, "failed": {"Tauc gap, between like materials": "an error in a change of 29%, against a bar of 9% and 24% for predicting no change"}}, "atoms_in_the_cell": {"Ge": 17, "Sb": 34, "Te": 51}, "density_g_per_cm3": 5.681, "youngs_modulus_gpa": 20.045, "mean_coordination": 2.745, "mean_bond_length_angstrom": 2.827, "formation_energy_ev_per_atom": 0.049, "bulk_modulus_gpa": 17.617, "shear_modulus_gpa": 7.649, "failures": [], "structure_from_the_learned_potential": {"cubic_cell_side_angstrom": 14.903, "positions_angstrom": {"Ge": [[1.036, 2.174, 1.254], [1.018, 2.712, 12.346], [14.25, 4.169, 0.731], [12.862, 5.388, 11.203], [10.566, 2.055, 12.891], [8.999, 14.65, 10.149], [7.641, 2.667, 7.806], [3.749, 4.19, 3.942], [2.96, 7.815, 2.703], [4.121, 5.465, 12.965], [1.154, 14.251, 7.432], [13.024, 10.711, 14.821], [4.822, 13.249, 2.766], [7.908, 5.225, 5.434], [10.982, 7.172, 14.541], [7.983, 4.804, 14.527], [13.434, 14.164, 2.231]], "Sb": [[11.524, 9.144, 3.301], [10.497, 8.429, 9.377], [11.494, 2.742, 3.636], [5.593, 7.351, 2.182], [14.367, 2.961, 8.344], [5.231, 9.36, 6.307], [8.673, 13.818, 2.317], [0.135, 11.583, 9.821], [14.126, 0.767, 12.853], [7.01, 2.52, 2.693], [14.108, 9.514, 2.093], [1.303, 8.38, 5.036], [0.227, 8.71, 12.536], [11.759, 14.581, 8.456], [5.538, 10.813, 1.732], [3.337, 14.429, 13.402], [11.061, 14.68, 3.916], [13.544, 11.707, 6.045], [1.891, 2.738, 9.864], [4.483, 8.151, 13.592], [2.857, 8.799, 11.306], [4.417, 4.835, 8.023], [8.611, 11.427, 7.774], [2.185, 8.743, 0.329], [8.247, 11.188, 3.317], [2.374, 14.532, 3.717], [6.487, 2.448, 11.793], [0.25, 5.668, 4.801], [9.776, 10.188, 1.15], [8.161, 8.553, 7.7], [11.841, 5.936, 6.526], [7.642, 13.573, 13.804], [5.884, 11.285, 10.663], [8.593, 8.574, 11.547]], "Te": [[2.011, 3.786, 5.936], [6.059, 8.434, 10.142], [1.659, 5.496, 2.218], [2.96, 11.603, 11.138], [6.707, 14.321, 4.298], [5.859, 2.873, 5.244], [2.932, 11.406, 0.559], [10.838, 11.467, 4.843], [10.667, 5.648, 9.102], [10.935, 3.206, 6.372], [0.23, 5.03, 13.243], [14.837, 12.081, 3.349], [0.829, 14.521, 0.247], [8.66, 7.552, 0.748], [12.808, 6.698, 1.4], [10.632, 5.249, 12.846], [2.92, 8.139, 7.438], [6.792, 10.866, 13.813], [1.466, 11.649, 7.273], [8.939, 2.464, 10.287], [14.458, 8.828, 9.746], [14.823, 1.624, 3.602], [13.714, 14.891, 6.284], [5.578, 4.624, 1.122], [13.492, 8.819, 6.189], [10.607, 14.282, 12.227], [1.03, 14.78, 9.99], [9.401, 7.61, 5.325], [3.835, 10.735, 4.28], [3.298, 0.353, 6.307], [5.838, 12.1, 7.858], [12.181, 11.813, 8.81], [9.68, 14.668, 6.537], [6.355, 14.302, 11.344], [5.184, 2.202, 8.973], [12.694, 2.724, 10.68], [0.003, 11.488, 13.177], [9.22, 4.298, 2.715], [3.473, 1.9, 2.383], [14.463, 5.727, 7.996], [5.425, 14.724, 0.416], [8.95, 11.293, 10.667], [5.549, 6.631, 4.908], [8.232, 2.036, 14.305], [11.63, 12.792, 0.579], [3.402, 2.393, 13.438], [7.28, 5.36, 8.252], [6.68, 5.36, 12.118], [11.639, 9.236, 13.076], [2.943, 5.591, 10.434], [12.512, 1.948, 0.011]]}}, "structure_relaxed_by_dft": {"cubic_cell_side_angstrom": 15.144, "positions_angstrom": {"Ge": [[0.992, 2.354, 1.327], [0.867, 2.942, 12.804], [14.501, 4.536, 0.794], [12.789, 5.478, 11.118], [10.639, 2.159, 13.102], [9.073, 14.973, 10.252], [7.618, 2.706, 8.014], [3.703, 4.25, 3.917], [3.336, 8.244, 2.981], [3.955, 5.665, 13.358], [1.058, 14.469, 7.791], [13.391, 10.671, 15.013], [5.001, 13.571, 2.517], [8.007, 5.339, 5.614], [11.064, 7.169, 14.646], [7.967, 5.003, 14.775], [13.747, 13.985, 2.266]], "Sb": [[11.826, 9.085, 3.293], [10.565, 8.387, 9.495], [11.619, 2.693, 3.548], [5.954, 7.573, 2.48], [14.776, 2.954, 8.675], [5.269, 9.288, 6.395], [9.153, 14.015, 2.22], [0.086, 11.631, 10.119], [14.199, 0.945, 13.221], [6.865, 2.51, 2.8], [14.431, 9.405, 2.028], [1.296, 8.472, 5.078], [0.505, 8.818, 13.001], [12.045, 14.698, 8.349], [6.05, 11.199, 1.452], [3.085, 14.908, 13.728], [11.379, 14.88, 3.937], [14.008, 11.69, 6.105], [1.95, 2.76, 10.382], [4.706, 8.32, 13.833], [3.046, 8.93, 11.589], [4.4, 4.933, 8.263], [8.879, 11.575, 7.922], [2.529, 9.013, 0.491], [8.71, 11.399, 3.387], [1.771, 0.035, 4.156], [6.489, 2.551, 12.08], [0.247, 5.799, 4.598], [10.117, 10.239, 1.165], [8.387, 8.677, 7.643], [12.272, 5.82, 6.679], [7.928, 14.098, 13.957], [5.96, 11.48, 10.626], [8.481, 8.556, 11.499]], "Te": [[1.983, 4.057, 5.978], [6.03, 8.619, 9.976], [1.55, 5.74, 2.081], [3.11, 11.766, 11.247], [7.121, 14.882, 3.967], [5.736, 2.935, 5.368], [3.451, 11.667, 0.436], [11.169, 11.429, 4.888], [10.738, 5.576, 9.077], [11.343, 3.126, 6.329], [0.058, 5.34, 13.431], [0.154, 11.898, 3.144], [0.713, 14.86, 0.341], [8.802, 7.73, 0.695], [12.589, 6.467, 1.505], [10.565, 5.323, 12.892], [2.846, 8.247, 7.483], [7.36, 11.326, 14.012], [1.502, 11.846, 7.52], [8.887, 2.579, 10.513], [14.667, 8.906, 10.288], [14.847, 2.01, 3.685], [14.045, 15.072, 6.35], [5.592, 5.016, 1.248], [13.843, 8.879, 6.395], [10.573, 14.498, 12.446], [0.768, 15.002, 10.29], [9.619, 7.591, 5.336], [4.166, 10.635, 4.146], [3.037, 0.566, 6.636], [6.109, 12.376, 7.893], [12.493, 11.894, 8.674], [9.96, 14.835, 6.42], [6.606, 14.524, 11.454], [5.168, 2.301, 9.165], [12.81, 2.744, 10.828], [0.175, 11.624, 13.487], [9.201, 4.12, 2.754], [3.365, 1.763, 2.625], [14.698, 5.709, 8.382], [5.378, 15.051, 0.222], [9.175, 11.253, 10.794], [5.598, 6.622, 5.121], [8.293, 2.236, 14.541], [12.095, 12.864, 0.518], [3.231, 2.59, 13.994], [7.29, 5.41, 8.369], [6.506, 5.415, 12.423], [11.917, 9.266, 13.303], [2.867, 5.623, 10.7], [12.48, 2.066, 0.005]]}}, "run_times": ["melt and quench on a learned NEP in LAMMPS, and an anneal on PET-MAD-S 1.6, 6 runs (98 to 102 atoms): 854 to 1,156 s each on 4 vCPUs (AMD EPYC).", "r²SCAN+rVV10 relaxation in VASP, 6 runs (98 to 102 atoms): 584 to 2,580 s each on 16 vCPUs (AMD EPYC, Intel Xeon).", "r²SCAN response to a field in VASP, with no result: 106 s on 16 vCPUs (AMD EPYC).", "r²SCAN+rVV10 elastic constants in VASP, 6 runs (98 to 102 atoms): 908 to 1,873 s each on 16 vCPUs (AMD EPYC, Intel Xeon).", "HSE06 levels in VASP, 4 runs (98 to 102 atoms): 172 to 241 s each on 16 vCPUs (AMD EPYC).", "r²SCAN optical spectrum in VASP, 4 runs (98 to 102 atoms): 470 to 969 s each on 16 vCPUs (AMD EPYC).", "r²SCAN response to a field in VASP, 3 runs (98 to 102 atoms): 2,078 to 6,418 s each on 16 vCPUs (AMD EPYC, Intel Xeon).", "r²SCAN+rVV10 force constants in VASP, 2 runs (98 to 102 atoms): 476 to 557 s each on 16 vCPUs (AMD EPYC, Intel Xeon)."]}